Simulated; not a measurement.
{"formula": "Ta3Mn8Ga", "space_group": "P3m1", "property": "electric field gradients and quadrupole couplings", "method": {"name": "r²SCAN", "program": "dft", "known_error": "In our tests on 74 crystals, none a known magnet or with a U, 83 quadrupole couplings lay typically 10% from the measured ones, but small ones can be far off, and in four salts with nearly degenerate d orbitals Fe's Mössbauer splittings were mostly 1.6 to 3 times too large."}, "notes": ["The gradients are for atoms at rest. Vzz is the tensor's principal value of largest size. A coupling is the size of eQVzz/h, for the isotope's tabulated quadrupole moment Q (Stone, IAEA, INDC(NDS)-0833, 2021). A site's number counts its element's sites in the structure's order.", "Spin–orbit coupling is left out, which can move the gradients at and beside Ta. In our tests it moved some heavy elements' by next to nothing, and Bi's in Bi₂Se₃ by over half.", "The remaining notes are on the crystal's structure and ground state.", "A non-collinear magnetic order, of which none was calculated, may be lower.", "r²SCAN can give a metal moments that are too large, or that the real one lacks, and can choose the wrong order."], "caution": "Some of these results are doubtful; see the notes after them.", "values": {"sites": {"Ta1": {"Vzz_1e21_V_per_m2": -14.3, "asymmetry": 0.38, "isotope": "181Ta", "quadrupole_coupling_size_MHz": 1099, "highest_NQR_line_MHz": 232}, "Ta2": {"Vzz_1e21_V_per_m2": -3.61, "asymmetry": 0.17, "isotope": "181Ta", "quadrupole_coupling_size_MHz": 277, "highest_NQR_line_MHz": 59.1}, "Ta3": {"Vzz_1e21_V_per_m2": 10.5, "asymmetry": 0.58, "isotope": "181Ta", "quadrupole_coupling_size_MHz": 801, "highest_NQR_line_MHz": 166}, "Mn1": {"Vzz_1e21_V_per_m2": -1.46, "asymmetry": 0.69, "isotope": "55Mn", "quadrupole_coupling_size_MHz": 11.7, "highest_NQR_line_MHz": 3.25}, "Mn2": {"Vzz_1e21_V_per_m2": -4.64, "asymmetry": 0.07, "isotope": "55Mn", "quadrupole_coupling_size_MHz": 37.0, "highest_NQR_line_MHz": 11.1}, "Mn3": {"Vzz_1e21_V_per_m2": 3.4, "asymmetry": 0.7, "isotope": "55Mn", "quadrupole_coupling_size_MHz": 27.1, "highest_NQR_line_MHz": 7.54}, "Mn4": {"Vzz_1e21_V_per_m2": -3.55, "asymmetry": 0.59, "isotope": "55Mn", "quadrupole_coupling_size_MHz": 28.4, "highest_NQR_line_MHz": 8.02}, "Ga": {"Vzz_1e21_V_per_m2": -2.38, "asymmetry": 0.93, "Vzz_axis": "at 44° to its shortest bond (to Mn)", "isotope": "69Ga", "quadrupole_coupling_size_MHz": 9.85, "highest_NQR_line_MHz": 5.59}}}, "structure": {"cell": {"a": 4.899, "c": 7.914}, "sites": [["Ta", "1a", 0, 0, 0], ["Ta", "1a", 0, 0, 0.3687], ["Ta", "1b", "1/3", "2/3", 0.5093], ["Mn", "1c", "2/3", "1/3", 0.426], ["Mn", "1c", "2/3", "1/3", 0.9299], ["Mn", "3d", 0.4945, 0.5055, 0.18], ["Mn", "3d", 0.8374, 0.1626, 0.6814], ["Ga", "1b", "1/3", "2/3", 0.8701]], "relaxed_in": "r²SCAN", "starting_structure": "a guess, made by putting other elements into another crystal's structure, and relaxing or resizing it with learned potentials"}, "ground_state": {"method": "r²SCAN", "program": "dft", "energy_above_hull_meV_per_atom": 60, "magnetic_order": "antiferromagnetic"}, "notes_on_the_results": {"notes": ["By Löwdin's projections, Ga's p orbital along the axis of Vzz holds 0.97 electrons, and the two across it 0.94 each on average. These counts move charge from anions to cations, so they compare only between sites with like neighbours, and to about 0.03 electron. In our tests an imbalance of under 0.2 electron followed the gradient poorly.", "At Ta1, Ta2, Ta3, Mn1, Mn2, Mn3 and Mn4, a coarser mesh of k-points may change the gradient by up to a quarter, or by 0.04 × 10²¹ V/m² where it is small.", "The gradients are those of the magnetic state, whose order, uneven filling of the orbitals or slight distortion can give a site a gradient or an asymmetry that the structure's symmetry forbids. Where it makes a site's atoms differ, the largest is given. Vzz runs from −3.55 to −3.32 at Mn4. An NQR line leaves out the hyperfine field of that order, which would split it.", "Where the asymmetry is near 1, Vzz's sign and axis say little.", "The remaining notes are on the crystal's structure and ground state.", "In its magnetic order, a distortion strains the crystal by up to 1.0% and shifts atoms by up to 0.07 Å, which is averaged out in the structure that is given."]}, "run_times": {"this_property": ["r²SCAN single point with electric field gradients, 2 runs (24 atoms, spin-polarised): 2.0 min (288 k-points) and 7.2 min (648 k-points) on 16 vCPUs (AMD EPYC).", "r²SCAN single point (24 atoms, 400 k-points, spin-polarised): 3.4 min on 16 vCPUs (AMD EPYC).", "Together these used 3.4 vCPU-hours."]}}